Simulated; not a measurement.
{"formula": "La2NiRuO6", "space_group": "P2_1/c", "property": "shifts of the vibrations at Γ with pressure", "method": {"name": "harmonic modes at Γ, from force constants by displacements in r²SCAN+U, in cells with 1% less and more volume, with the shape and atoms relaxed, in the same magnetic order", "program": "The DFT code, with our own scripts for the modes and their slopes", "known_error": "We haven't tested a magnet's slopes against measurement, but in 14 insulators without moments, half of 62 measured slopes, all under 10 cm⁻¹ per GPa, were met within 0.4."}, "notes": ["A Grüneisen parameter is −d ln ν/d ln V, and a slope is that times the frequency over the bulk modulus, both at zero pressure and 0 K.", "In our tests, two codes' Grüneisen parameters differed by up to 0.15 for lines above 170 cm⁻¹, and mostly by up to 0.4 for those from 90 to 150, and none under 90 was compared. For a line near 90 cm⁻¹ that pressure softens fast, they were −5.9 and −4.4.", "Polar modes are taken at their transverse frequencies.", "The cell's angles change too, so the axes' changes needn't add up to the volume's.", "The remaining notes are on the crystal's structure and ground state.", "r²SCAN+U can choose the wrong magnetic order, or give one to a crystal that really has none."], "caution": "The crystal's structure or ground state is in some doubt; see the notes after the results.", "structure": {"cell": {"a": 5.594, "b": 5.587, "c": 9.653, "beta": 125.23}, "sites": [["La", "4e", 0.2595, 0.0514, 0.7511], ["Ni", "2a", 0, 0, 0], ["Ru", "2d", 0.5, 0, 0.5], ["O", "4e", 0.1688, 0.0083, 0.2534], ["O", "4e", 0.2498, 0.6993, 0.0412], ["O", "4e", 0.3441, 0.2113, 0.0482]], "relaxed_in": "r²SCAN+U (U = 2.4 eV on Ni)", "starting_structure": "a measured one from the Crystallography Open Database"}, "values": {"highest_mode_slope_cm-1_per_GPa": 6.0, "highest_mode_gruneisen_parameter": 1.48, "least_gruneisen_parameter_of_modes_from_50_cm-1": -1.25, "modes": [{"frequency_cm-1": 83, "symmetry": "Au", "allowed_in": "infrared", "gruneisen_parameter": 1.6, "slope_cm-1_per_GPa": 0.8, "kinetic_energy_and_motion": "La 89%"}, {"frequency_cm-1": 91, "symmetry": "Bg", "allowed_in": "Raman", "gruneisen_parameter": 2.0, "slope_cm-1_per_GPa": 1.1, "kinetic_energy_and_motion": "La 97%"}, {"frequency_cm-1": 91, "symmetry": "Ag", "allowed_in": "Raman", "gruneisen_parameter": 0.6, "slope_cm-1_per_GPa": 0.4, "kinetic_energy_and_motion": "La 94%"}, {"frequency_cm-1": 116, "symmetry": "Au", "allowed_in": "infrared", "gruneisen_parameter": 1.5, "slope_cm-1_per_GPa": 1.1, "kinetic_energy_and_motion": "La 71%, Ru 19%"}, {"frequency_cm-1": 122, "symmetry": "Bu", "allowed_in": "infrared", "gruneisen_parameter": 0.9, "slope_cm-1_per_GPa": 0.7, "kinetic_energy_and_motion": "La 81%"}, {"frequency_cm-1": 135, "symmetry": "Ag", "allowed_in": "Raman", "gruneisen_parameter": 2.3, "slope_cm-1_per_GPa": 1.9, "kinetic_energy_and_motion": "La 93%"}, {"frequency_cm-1": 137, "symmetry": "Ag", "allowed_in": "Raman", "gruneisen_parameter": 1.8, "slope_cm-1_per_GPa": 1.5, "kinetic_energy_and_motion": "La 91%"}, {"frequency_cm-1": 139, "symmetry": "Bg", "allowed_in": "Raman", "gruneisen_parameter": 1.4, "slope_cm-1_per_GPa": 1.2, "kinetic_energy_and_motion": "La 92%"}, {"frequency_cm-1": 148, "symmetry": "Bu", "allowed_in": "infrared", "gruneisen_parameter": 1.6, "slope_cm-1_per_GPa": 1.4, "kinetic_energy_and_motion": "La 35%, Ru 30%, O 24%"}, {"frequency_cm-1": 151, "symmetry": "Au", "allowed_in": "infrared", "gruneisen_parameter": 1.1, "slope_cm-1_per_GPa": 1.0, "kinetic_energy_and_motion": "Ru 33%, Ni 25%, La 23%"}, {"frequency_cm-1": 152, "symmetry": "Bg", "allowed_in": "Raman", "gruneisen_parameter": 2.7, "slope_cm-1_per_GPa": 2.5, "kinetic_energy_and_motion": "La 90%"}, {"frequency_cm-1": 154, "symmetry": "Au", "allowed_in": "infrared", "gruneisen_parameter": 0.9, "slope_cm-1_per_GPa": 0.8, "kinetic_energy_and_motion": "La 36%, Ni 32%, Ru 20%"}, {"frequency_cm-1": 154, "symmetry": "Bu", "allowed_in": "infrared", "gruneisen_parameter": 1.3, "slope_cm-1_per_GPa": 1.2, "kinetic_energy_and_motion": "Ru 33%, La 29%, Ni 22%"}, {"frequency_cm-1": 156, "symmetry": "Bu", "allowed_in": "infrared", "gruneisen_parameter": 1.5, "slope_cm-1_per_GPa": 1.5, "kinetic_energy_and_motion": "Ni 31%, La 27%, Ru 26%"}, {"frequency_cm-1": 183, "symmetry": "Au", "allowed_in": "infrared", "gruneisen_parameter": 0.55, "slope_cm-1_per_GPa": 0.6, "kinetic_energy_and_motion": "Ru 56%, Ni 26%, O 17%"}, {"frequency_cm-1": 187, "symmetry": "Bg", "allowed_in": "Raman", "gruneisen_parameter": -0.48, "slope_cm-1_per_GPa": -0.6, "kinetic_energy_and_motion": "O 93%"}, {"frequency_cm-1": 197, "symmetry": "Ag", "allowed_in": "Raman", "gruneisen_parameter": 0.45, "slope_cm-1_per_GPa": 0.6, "kinetic_energy_and_motion": "O 83%, La 17%"}, {"frequency_cm-1": 201, "symmetry": "Bg", "allowed_in": "Raman", "gruneisen_parameter": -1.12, "slope_cm-1_per_GPa": -1.4, "kinetic_energy_and_motion": "O 97%"}, {"frequency_cm-1": 226, "symmetry": "Au", "allowed_in": "infrared", "gruneisen_parameter": 2.28, "slope_cm-1_per_GPa": 3.1, "kinetic_energy_and_motion": "Ni 60%, Ru 23%, O 17%"}, {"frequency_cm-1": 229, "symmetry": "Ag", "allowed_in": "Raman", "gruneisen_parameter": 0.68, "slope_cm-1_per_GPa": 0.9, "kinetic_energy_and_motion": "O 98%"}, {"frequency_cm-1": 233, "symmetry": "Bu", "allowed_in": "infrared", "gruneisen_parameter": 2.39, "slope_cm-1_per_GPa": 3.4, "kinetic_energy_and_motion": "Ni 47%, Ru 22%, O 20%"}, {"frequency_cm-1": 243, "symmetry": "Bu", "allowed_in": "infrared", "gruneisen_parameter": 1.88, "slope_cm-1_per_GPa": 2.8, "kinetic_energy_and_motion": "Ni 66%, O 19%"}, {"frequency_cm-1": 243, "symmetry": "Au", "allowed_in": "infrared", "gruneisen_parameter": 1.6, "slope_cm-1_per_GPa": 2.4, "kinetic_energy_and_motion": "Ni 64%, O 25%"}, {"frequency_cm-1": 248, "symmetry": "Au", "allowed_in": "infrared", "gruneisen_parameter": 2.49, "slope_cm-1_per_GPa": 3.8, "kinetic_energy_and_motion": "Ni 52%, O 24%, La 15%"}, {"frequency_cm-1": 255, "symmetry": "Bu", "allowed_in": "infrared", "gruneisen_parameter": 1.39, "slope_cm-1_per_GPa": 2.2, "kinetic_energy_and_motion": "Ni 66%, O 26%"}, {"frequency_cm-1": 275, "symmetry": "Ag", "allowed_in": "Raman", "gruneisen_parameter": -1.25, "slope_cm-1_per_GPa": -2.1, "kinetic_energy_and_motion": "O 100%"}, {"frequency_cm-1": 285, "symmetry": "Au", "allowed_in": "infrared", "gruneisen_parameter": 0.43, "slope_cm-1_per_GPa": 0.8, "kinetic_energy_and_motion": "O 89%"}, {"frequency_cm-1": 295, "symmetry": "Au", "allowed_in": "infrared", "gruneisen_parameter": 1.05, "slope_cm-1_per_GPa": 1.9, "kinetic_energy_and_motion": "O 75%"}, {"frequency_cm-1": 299, "symmetry": "Bu", "allowed_in": "infrared", "gruneisen_parameter": 0.58, "slope_cm-1_per_GPa": 1.1, "kinetic_energy_and_motion": "O 67%, Ru 27%"}, {"frequency_cm-1": 307, "symmetry": "Bu", "allowed_in": "infrared", "gruneisen_parameter": 0.77, "slope_cm-1_per_GPa": 1.4, "kinetic_energy_and_motion": "O 82%"}, {"frequency_cm-1": 314, "symmetry": "Bg", "allowed_in": "Raman", "gruneisen_parameter": 1.75, "slope_cm-1_per_GPa": 3.4, "kinetic_energy_and_motion": "O 94%"}, {"frequency_cm-1": 318, "symmetry": "Au", "allowed_in": "infrared", "gruneisen_parameter": -0.2, "slope_cm-1_per_GPa": -0.4, "kinetic_energy_and_motion": "O 67%, Ru 30%"}, {"frequency_cm-1": 319, "symmetry": "Bu", "allowed_in": "infrared", "gruneisen_parameter": 0.49, "slope_cm-1_per_GPa": 0.9, "kinetic_energy_and_motion": "O 75%"}, {"frequency_cm-1": 323, "symmetry": "Bg", "allowed_in": "Raman", "gruneisen_parameter": 2.2, "slope_cm-1_per_GPa": 4.3, "kinetic_energy_and_motion": "O 99%"}, {"frequency_cm-1": 325, "symmetry": "Ag", "allowed_in": "Raman", "gruneisen_parameter": 1.02, "slope_cm-1_per_GPa": 2.0, "kinetic_energy_and_motion": "O 98%"}, {"frequency_cm-1": 355, "symmetry": "Ag", "allowed_in": "Raman", "gruneisen_parameter": 4.43, "slope_cm-1_per_GPa": 9.6, "kinetic_energy_and_motion": "O 100%"}, {"frequency_cm-1": 365, "symmetry": "Au", "allowed_in": "infrared", "gruneisen_parameter": 1.5, "slope_cm-1_per_GPa": 3.3, "kinetic_energy_and_motion": "O 87%"}, {"frequency_cm-1": 378, "symmetry": "Bu", "allowed_in": "infrared", "gruneisen_parameter": 0.97, "slope_cm-1_per_GPa": 2.2, "kinetic_energy_and_motion": "O 74%, Ru 22%"}, {"frequency_cm-1": 381, "symmetry": "Bg", "allowed_in": "Raman", "gruneisen_parameter": 0.03, "slope_cm-1_per_GPa": 0.1, "kinetic_energy_and_motion": "O 99%"}, {"frequency_cm-1": 386, "symmetry": "Bu", "allowed_in": "infrared", "gruneisen_parameter": 0.96, "slope_cm-1_per_GPa": 2.3, "kinetic_energy_and_motion": "O 77%, Ru 19%"}, {"frequency_cm-1": 400, "symmetry": "Au", "allowed_in": "infrared", "gruneisen_parameter": 1.15, "slope_cm-1_per_GPa": 2.8, "kinetic_energy_and_motion": "O 85%"}, {"frequency_cm-1": 402, "symmetry": "Ag", "allowed_in": "Raman", "gruneisen_parameter": 1.33, "slope_cm-1_per_GPa": 3.3, "kinetic_energy_and_motion": "O 100%"}, {"frequency_cm-1": 425, "symmetry": "Ag", "allowed_in": "Raman", "gruneisen_parameter": 2.0, "slope_cm-1_per_GPa": 5.2, "kinetic_energy_and_motion": "O 100%; stretches Ni–O"}, {"frequency_cm-1": 430, "symmetry": "Bu", "allowed_in": "infrared", "gruneisen_parameter": 0.83, "slope_cm-1_per_GPa": 2.2, "kinetic_energy_and_motion": "O 98%"}, {"frequency_cm-1": 442, "symmetry": "Bg", "allowed_in": "Raman", "gruneisen_parameter": 2.15, "slope_cm-1_per_GPa": 5.8, "kinetic_energy_and_motion": "O 99%; stretches Ni–O and Ru–O"}, {"frequency_cm-1": 443, "symmetry": "Ag", "allowed_in": "Raman", "gruneisen_parameter": 3.04, "slope_cm-1_per_GPa": 8.2, "kinetic_energy_and_motion": "O 100%; stretches Ru–O and Ni–O"}, {"frequency_cm-1": 448, "symmetry": "Au", "allowed_in": "infrared", "gruneisen_parameter": 1.57, "slope_cm-1_per_GPa": 4.3, "kinetic_energy_and_motion": "O 91%; stretches Ni–O"}, {"frequency_cm-1": 472, "symmetry": "Bg", "allowed_in": "Raman", "gruneisen_parameter": 1.37, "slope_cm-1_per_GPa": 4.0, "kinetic_energy_and_motion": "O 100%"}, {"frequency_cm-1": 511, "symmetry": "Bu", "allowed_in": "infrared", "gruneisen_parameter": 2.36, "slope_cm-1_per_GPa": 7.4, "kinetic_energy_and_motion": "O 87%; stretches Ru–O and Ni–O"}, {"frequency_cm-1": 515, "symmetry": "Au", "allowed_in": "infrared", "gruneisen_parameter": 2.39, "slope_cm-1_per_GPa": 7.5, "kinetic_energy_and_motion": "O 89%; stretches Ru–O and Ni–O"}, {"frequency_cm-1": 533, "symmetry": "Au", "allowed_in": "infrared", "gruneisen_parameter": 2.19, "slope_cm-1_per_GPa": 7.1, "kinetic_energy_and_motion": "O 88%; stretches Ru–O and Ni–O"}, {"frequency_cm-1": 534, "symmetry": "Bu", "allowed_in": "infrared", "gruneisen_parameter": 2.17, "slope_cm-1_per_GPa": 7.1, "kinetic_energy_and_motion": "O 90%; stretches Ru–O and Ni–O"}, {"frequency_cm-1": 541, "symmetry": "Bu", "allowed_in": "infrared", "gruneisen_parameter": 2.17, "slope_cm-1_per_GPa": 7.2, "kinetic_energy_and_motion": "O 91%; stretches Ru–O and Ni–O"}, {"frequency_cm-1": 558, "symmetry": "Au", "allowed_in": "infrared", "gruneisen_parameter": 1.64, "slope_cm-1_per_GPa": 5.6, "kinetic_energy_and_motion": "O 85%, Ru 15%; stretches Ru–O"}, {"frequency_cm-1": 591, "symmetry": "Bg", "allowed_in": "Raman", "gruneisen_parameter": 1.79, "slope_cm-1_per_GPa": 6.5, "kinetic_energy_and_motion": "O 98%; stretches Ru–O and Ni–O"}, {"frequency_cm-1": 632, "symmetry": "Bg", "allowed_in": "Raman", "gruneisen_parameter": 1.69, "slope_cm-1_per_GPa": 6.5, "kinetic_energy_and_motion": "O 100%; stretches Ru–O and Ni–O"}, {"frequency_cm-1": 668, "symmetry": "Ag", "allowed_in": "Raman", "gruneisen_parameter": 1.48, "slope_cm-1_per_GPa": 6.0, "kinetic_energy_and_motion": "O 100%; stretches Ru–O and Ni–O"}], "bulk_modulus_GPa": 164, "percent_change_of_axes_for_1_percent_of_volume": {"a": 0.16, "b": 0.56, "c": 0.19}}, "ground_state": {"method": "r²SCAN+U", "program": "dft", "energy_above_hull_meV_per_atom": 0, "magnetic_order": "ferrimagnetic"}, "notes_on_the_results": {"notes": ["A separate calculation of its harmonic spectrum, by frozen waves, found no imaginary mode at its own wavevectors.", "The remaining notes are on the crystal's structure and ground state.", "Against the structure on which the magnetic orders were first compared, the lowest one's relaxation shifts atoms by up to 0.05 Å.", "The crystal has moments on Ru, which has no U, and in our tests on such compounds so narrow a gap in r²SCAN+U was typically a seventh of HSE06's.", "The ground state leaves out spin–orbit coupling, which is strong on Ru, and can change or remove the moments, and with them the order and any gap."]}, "run_times": {"this_property": ["r²SCAN+U relaxation in a fixed cell, 9 runs (20 atoms, 150 k-points, spin-polarised): from 30 s (1 step) to 72 s (6 steps) on 16 vCPUs (AMD EPYC), summing to 8.1 min.", "r²SCAN+U finite-difference Γ-point phonons with their ground state, 3 runs (20 atoms, 150 k-points, spin-polarised): 28 to 42 min each on 16 vCPUs (Intel Xeon), summing to 98 min.", "Together these used 28 vCPU-hours."]}}